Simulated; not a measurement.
{"series": "W on Bi's site in different crystals", "what_changes": "the host, in order of its band gap", "about": "These values are gathered from the members' own records, and the series may have further members that aren't given here. A pair of members is compared in the methods that have both. The methods disagree on it if two put it in opposite orders, each by more than any stated margin, and it's otherwise too close to tell if one is within that margin. Signs are counted likewise. A percentage is null where the mean size is within the margin. Agreement between methods doesn't show that they're right.", "quantities": [{"quantity": "the donor level, at which it stops being positive, in eV below the conduction-band bottom", "methods_and_checks": ["Each member is one guest atom in a supercell at one k-point, corrected for the cell's size, and usually by a larger cell in r²SCAN, which in narrow gaps has four. With VASP its structures were searched for in PBEsol and relaxed in r²SCAN, with rVV10 where that is named. The hybrids HSE06 and DD-RSH-CAM, in our DFT code, start mainly from those and from each other's, and r²SCAN's levels are set against HSE06's band edges, so the three aren't independent. Spin–orbit coupling is left out. Where an element has several sites, members may be on different ones. A value that isn't settled is left out, and the members' own records have further doubts. On 104 measured levels r²SCAN was 14% of the gap off on average, which passed our mark. It missed on 3d metals on a site and in Ge. On 105 measured levels HSE06 was 13% of the gap off on average, which passed our mark. It missed on 3d metals on a site, on interstitials and in Ge. On 98 measured levels DD-RSH-CAM was 16% of the gap off on average, which passed our mark. It missed on 3d metals on a site, on interstitials, in Ge, on single acceptors, on interstitial hydrogen and on 3d metals. The tests of the method as it's run here weren't blind: the calculation, and our rules for which values count, were refined after results on those cases had been seen, though nothing was fitted to them. In earlier blind tests against measurement, all three passed our mark on hydrogen and missed it on single donors, and r²SCAN passed it on 3d metals and missed it on single acceptors. A level in the gap is never negative, so the tally of signs says nothing here."], "members": [{"member": "BiSbTe3 (P2/m)", "note": "It is (+3/0) in r²SCAN+rVV10. None was found in DD-RSH-CAM.", "r²SCAN+rVV10": 0.54, "HSE06": 0.59}, {"member": "Bi2Te3 (R-3m)", "r²SCAN+rVV10": 0.57, "HSE06": 0.69, "DD-RSH-CAM": 0.66}], "agreement": {"margin": 0.05, "all methods": {"on_each_member's_sign": {"agree": 2, "disagree": 0}, "on_each_pair's_order": {"agree": 0, "disagree": 0, "too_close_to_tell": 1}}, "HSE06 against r²SCAN+rVV10": {"on_each_member's_sign": {"agree": 2, "disagree": 0}, "on_each_pair's_order": {"agree": 0, "disagree": 0, "too_close_to_tell": 1}, "mean_difference": 0.085, "mean_absolute_difference_as_percent_of_the_mean_size": 15.3, "mean_absolute_difference_in_changes_between_members_as_percent_of_their_mean_size": null}}}, {"quantity": "formation energy from the elements at 0 K, with the Fermi level in mid-gap, in eV", "methods_and_checks": ["The guest comes from its element at 0 K, and any atom that it replaces returns to its own, so no compound limits their chemical potentials. The Fermi level is in the middle of HSE06's gap, and each method has its own lowest charge there. The elements have r²SCAN's structures and magnetic orders in each method, but for weak moments and moves worth under 0.05 eV, and any change that r²SCAN found in a larger supercell is added in each. Unless it's noted otherwise, the r²SCAN and rev-vdW-DF2 values are VASP's, shifted by our DFT code's difference from it on single points in r²SCAN. The HSE06 value comes from the same code and supercells as its levels, with no dispersion forces. The rev-vdW-DF2 value comes from single points in VASP on r²SCAN's structures and spins, at each charge within 0.5 eV of the lowest in r²SCAN. HSE06's and rev-vdW-DF2's formation energies haven't been checked against measurements."], "members": [{"member": "BiSbTe3 (P2/m)", "note": "HSE06's value rests on elemental W, and a hybrid is poorly suited to a metal with partly filled d bands.", "r²SCAN+rVV10": 1.92, "HSE06": 1.61, "rev-vdW-DF2": 2.28}, {"member": "Bi2Te3 (R-3m)", "note": "HSE06's value rests on elemental W, and a hybrid is poorly suited to a metal with partly filled d bands.", "r²SCAN+rVV10": 2.09, "HSE06": 1.76, "rev-vdW-DF2": 2.51}], "agreement": {"margin": 0.1, "all methods": {"on_each_member's_sign": {"agree": 2, "disagree": 0}, "on_each_pair's_order": {"agree": 1, "disagree": 0}}, "HSE06 against r²SCAN+rVV10": {"on_each_member's_sign": {"agree": 2, "disagree": 0}, "on_each_pair's_order": {"agree": 1, "disagree": 0}, "mean_difference": -0.32, "mean_absolute_difference_as_percent_of_the_mean_size": 16.0, "mean_absolute_difference_in_changes_between_members_as_percent_of_their_mean_size": 11.8}, "rev-vdW-DF2 against r²SCAN+rVV10": {"on_each_member's_sign": {"agree": 2, "disagree": 0}, "on_each_pair's_order": {"agree": 1, "disagree": 0}, "mean_difference": 0.39, "mean_absolute_difference_as_percent_of_the_mean_size": 19.5, "mean_absolute_difference_in_changes_between_members_as_percent_of_their_mean_size": 35.3}}}]}